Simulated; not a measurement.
{"subject": "A step of wet etching: the Si–Si bond of SiF₃–Si(GeH₃)₃, attacked in water by H₂O₂, as an oxidant, with 3 further water molecules", "context": "The cluster is a free molecule that stands for one site of SiGe, with no lattice to hold it. The etchant is met in peroxide baths. Clusters and etchants are crossed systematically, so this needn't be a workable etch, and one step's rate isn't a film's etch rate.", "cluster_smiles": "F[Si:1](F)(F)[Si:2]([GeH3])([GeH3])[GeH3]", "etchant_smiles": "[OH:3][OH:4]", "numbered_atoms": "1 is the centre, 2 leaves it, and 3 or an atom like it attacks, and parts from 4. Protons on N, O, S and halogens are free to move, so the names are of the starting forms.", "total_charge": 0, "method": {"search": "A learned potential (OrbMol-v2), with a correction for the solvent that we fitted to DFT, searched at random for the complexes, intermediates and saddles, with protons passing directly or by way of the other molecules. It kept only paths on which the named etchant breaks the named bond, though a water may bind the centre too, and which leave the cluster's other bonds whole. So an attack by another of the molecules, on another bond or on a capping group may be faster. Most of that search ran on a quicker network that we taught to copy the potential, which then refined the lowest. All structures are closed shells, so no path by way of radicals, or of the solid's own electrons and holes, was searched.", "structures_and_vibrations": "B3LYP-D4 in PySCF, in a C-PCM continuum of water with SMD's radii (but at least 2 Å for metals), then converged the lowest candidates, followed each saddle downhill to both its ends by relaxations in short steps, and gave the vibrations, by differences of its forces. Its basis is def2-SVP on H to F, and def2-TZVP on heavier atoms without the main groups' f functions, with diffuse functions on N, chalcogens and halogens. Every structure, vibration and energy here is from DFT or beyond. ", "energies": "Final energies are single points by PySCF, in the def2-TZVPD basis with density fitting, in SMD's continuum of water at 25 °C, with SMD18's radii for Br and I and at least 2 Å for each metal. Elements past Kr have def2's scalar-relativistic core potentials, and there is no other relativity, no spin–orbit coupling and no counterpoise correction. The second continuum is C-PCM, with 1.2 times the van der Waals radii (1.32 Å for H, and at least 2.4 Å for metals) and no surface tensions. The values in a vacuum are on the same structures. There most ions with two or more negative charges don't bind their last electrons, which only the basis holds in. CCSD(T) is a composite estimate of its basis limit in a vacuum, with ωB97M-V's solvation energy added: Hartree–Fock in quadruple zeta, MP2's correlation extrapolated from triple and quadruple zeta (both by PySCF), and Psi4's DLPNO-CCSD(T) less its local MP2 in triple zeta, with its normal cut-offs, but for a tight one on pairs and looser ones on triples. The bases are jun-cc-pV(n+d)Z for H, B to F and Al to Cl, cc-pwCVnZ for the d block, and aug-cc-pwCVnZ less its highest diffuse shell for the heavier p block, with core potentials from Cu on. The d block's outer cores and the heavier p block's d shells are correlated, and other cores are frozen. On 14 small reactions of ours, the local approximation was 0.014 eV (0.6% of their mean size) from canonical CCSD(T) on average, and at most 0.04 eV (3%), and bound every complex a little too weakly.", "charges_and_bond_orders": "Charges, Wiberg's bond orders (both in intrinsic atomic orbitals) and frontier levels are ωB97M-V's in SMD. Atoms are numbered by their lines in that point's own structure, and angles are in degrees.", "free_energies": "A free energy adds to each method's energy the zero-point and thermal terms of a rigid rotor and harmonic oscillator, with Grimme's free-rotor entropy for soft modes, at 1 mol/L. Each state is the lowest arrangement that was found for it, with no symmetry number or entropy of conformers, so values are for one bond. Changes of conformer and of hydrogen bonds, the moves of protons away from an intermediate's centre or within the reactants' and products' complexes, and a metal's uptake of water are all taken to be fast.", "barriers_and_rates": "The barrier is the largest rise in free energy along the path, from the separate reactants, their complex, or any intermediate that is reached before that rise's top. B3LYP-D4, with estimated thermal terms, judges which minima off the path are so reached. But where such a minimum seemed deep enough to raise the barrier, and its way in lay within about 30 kJ/mol of that top, ωB97M-V at 25 °C settles it for all methods. Every method's barrier is along the path that is lowest by ωB97M-V, which needn't be its own lowest. Rates are Eyring's, with no tunnelling or recrossing. The continuum is that of pure water at 25 °C at every temperature, which is a rough stand-in for a hot or concentrated bath, and its own entropy is counted in the energy. Bringing molecules together costs a gas's entropy here, so a barrier from the separate reactants probably grows too fast with temperature, by roughly 15 kJ/mol in 100 K, and these rates give no reliable activation energy."}, "known_errors": "These calculations missed their check against measurements, in every method. On 31 measured rates of molecules in water, ωB97M-V's barriers are 13 kJ/mol (17%) off on average, which is over a hundredfold in rate. It orders 49 of 53 clearly different pairs of molecules' rates rightly, but its differences are about as far off as the measured ones are large. Against 19 etch rates of Si, Ge and their compounds, each taken as one site's barrier, it's 27 kJ/mol (30%) off, and orders only 16 of 21 clear pairs rightly, so it doesn't predict selectivities. Its 22 activation energies are 30 kJ/mol (51%) too low on average. No molecule tested an oxidation, fluoride's attack on Si, or any bond of Si or Ge but Si–O, and nothing tested HfO₂, ZrO₂, a low-k film or any III–V compound but AlN. For Si–Si and Si–H bonds, ωB97M-V's barriers are 4 kJ/mol (5%) off on average against five etch rates of silicon, in baths with no oxidant. In our oxidations by peroxides, ωB97M-V is on average 14 kJ/mol (about 12% of the barrier) above CCSD(T) at 100 highest saddles whose O–O is over 1.7 Å, by up to 49, but on average level with it at 292 shorter ones. So a barrier with a long O–O is probably too high, and its choice between two mechanisms with unlike O–O lengths is unreliable. The products' complex is the lowest oxidised form that was found, which may lie further steps beyond the last saddle. In our own tests, three new searches in place of the one, with an earlier and less thorough way of following them up, moved 102 barriers by 4 kJ/mol (6%) on average, 13 of them by over 10, and by at most 26. Converging and vibrating the structures again in a triple-zeta basis on every atom moved 21 smaller cases' barriers by 1.2 kJ/mol (1.4%) on average, and by at most 4. The forces leave out the grid's response. Adding it, on a finer grid, moved 34 structures' free energies by 0.3 kJ/mol on average (0.4% of a typical barrier), and by at most 3.", "separate_reactants": {"about": "The zero of every level is the cluster alone at 1 mol/L, and the etchant together with its waters at 1 mol/L, each in the continuum.", "cluster": {"centre": "Si2", "centre's_charge": 1.71, "centre's_neighbours": [{"atoms": "Si2–Si5", "group": "Si(Ge)(Ge)(Ge), which leaves", "length_ang": 2.312, "bond_order": 0.93, "charge": -0.16}, {"atoms": "Si2–F1", "group": "F", "length_ang": 1.608, "bond_order": 0.64, "charge": -0.58, "hydrogen_bonds_accepted": 0, "angle_from_the_leaving_atom": 114}, {"atoms": "Si2–F3", "group": "F", "length_ang": 1.608, "bond_order": 0.65, "charge": -0.58, "hydrogen_bonds_accepted": 0, "angle_from_the_leaving_atom": 114}, {"atoms": "Si2–F4", "group": "F", "length_ang": 1.608, "bond_order": 0.65, "charge": -0.58, "hydrogen_bonds_accepted": 0, "angle_from_the_leaving_atom": 114}], "highest_filled_eV": -9.735, "lowest_empty_eV": 0.892, "imaginary_modes_counted_as_real_per_cm": ["30i"]}, "etchant_with_its_waters": {"molecules": "H₂O₂ + 3 H₂O", "highest_filled_eV": -10.452}}, "mechanism": "oxidation in several steps", "lowest_path_found": [{"point": "the reactants' complex", "molecules": "Ge₃Si₂H₉F₃ + H₂O₂ + 3 H₂O", "free_energy_at_25_C_kJ_per_mol": {"ωB97M-V": 33.3, "PBE0-D3(BJ)": 39.9, "r²SCAN-D4": 33.2, "LC-ωPBE-D3(BJ)": 38.6, "ωB97M-V in C-PCM": 34.4}, "energy_without_thermal_terms_by_ωB97M-V_kJ_per_mol": -27.5, "centre": "Si2", "centre's_charge": 1.68, "centre's_neighbours": [{"atoms": "Si2–Si5", "group": "Si(Ge)(Ge)(Ge), which leaves", "length_ang": 2.319, "bond_order": 0.93, "charge": -0.14}, {"atoms": "Si2–F1", "group": "F", "length_ang": 1.609, "bond_order": 0.64, "charge": -0.57, "hydrogen_bonds_accepted": 0, "angle_from_the_leaving_atom": 118}, {"atoms": "Si2–F3", "group": "F", "length_ang": 1.622, "bond_order": 0.62, "charge": -0.59, "hydrogen_bonds_accepted": 0, "angle_from_the_leaving_atom": 108}, {"atoms": "Si2–F4", "group": "F", "length_ang": 1.608, "bond_order": 0.64, "charge": -0.57, "hydrogen_bonds_accepted": 0, "angle_from_the_leaving_atom": 118}]}, {"point": "saddle 1", "what": "Between the two ends of its descents, Si2–O10 forms and H24 moves from O10 to O12.", "unstable_mode_per_cm": "399i", "that_mode_mostly_changes": ["O10–H24", "O12–H24"], "free_energy_at_25_C_kJ_per_mol": {"ωB97M-V": 36.4, "PBE0-D3(BJ)": 37.3, "r²SCAN-D4": 25.6, "LC-ωPBE-D3(BJ)": 35.8, "ωB97M-V in C-PCM": 33.1}, "energy_without_thermal_terms_by_ωB97M-V_kJ_per_mol": -18.6, "centre": "Si2", "centre's_charge": 1.67, "centre's_neighbours": [{"atoms": "Si2–Si5", "group": "Si(Ge)(Ge)(Ge), which leaves", "length_ang": 2.342, "bond_order": 0.88, "charge": -0.13}, {"atoms": "Si2–F1", "group": "F", "length_ang": 1.643, "bond_order": 0.59, "charge": -0.59, "hydrogen_bonds_accepted": 0, "angle_from_the_leaving_atom": 120}, {"atoms": "Si2–F3", "group": "F", "length_ang": 1.685, "bond_order": 0.53, "charge": -0.63, "hydrogen_bonds_accepted": 0, "angle_from_the_leaving_atom": 93}, {"atoms": "Si2–F4", "group": "F", "length_ang": 1.638, "bond_order": 0.6, "charge": -0.59, "hydrogen_bonds_accepted": 0, "angle_from_the_leaving_atom": 127}, {"atoms": "Si2–O10", "group": "O(O)", "length_ang": 1.904, "bond_order": 0.41, "charge": -0.44, "hydrogen_bonds_accepted": 1, "angle_from_the_leaving_atom": 92}], "other_changing_bonds": [{"atoms": "O10–H24", "length_ang": 1.208, "bond_order": 0.41}, {"atoms": "O12–H24", "length_ang": 1.203, "bond_order": 0.42}]}, {"point": "intermediate 1", "what": "an adduct", "molecules": "Ge₃Si₂H₁₀O₂F₃⁻ + H₃O⁺ + 2 H₂O", "free_energy_at_25_C_kJ_per_mol": {"ωB97M-V": 33.2, "PBE0-D3(BJ)": 32.5, "r²SCAN-D4": 20.8, "LC-ωPBE-D3(BJ)": 34.1, "ωB97M-V in C-PCM": 48.0}, "energy_without_thermal_terms_by_ωB97M-V_kJ_per_mol": -32.2, "centre": "Si2", "centre's_charge": 1.68, "centre's_neighbours": [{"atoms": "Si2–Si5", "group": "Si(Ge)(Ge)(Ge), which leaves", "length_ang": 2.36, "bond_order": 0.84, "charge": -0.14}, {"atoms": "Si2–F1", "group": "F", "length_ang": 1.638, "bond_order": 0.6, "charge": -0.6, "hydrogen_bonds_accepted": 0, "angle_from_the_leaving_atom": 124}, {"atoms": "Si2–F3", "group": "F", "length_ang": 1.657, "bond_order": 0.57, "charge": -0.58, "hydrogen_bonds_accepted": 1, "angle_from_the_leaving_atom": 126}, {"atoms": "Si2–F4", "group": "F", "length_ang": 1.698, "bond_order": 0.51, "charge": -0.64, "hydrogen_bonds_accepted": 0, "angle_from_the_leaving_atom": 90}, {"atoms": "Si2–O10", "group": "O(O)", "length_ang": 1.802, "bond_order": 0.52, "charge": -0.53, "hydrogen_bonds_accepted": 1, "angle_from_the_leaving_atom": 86}]}, {"point": "saddle 2", "what": "Between the two ends of its descents, Si2–O9 forms, Si5–O10 forms, Si2–Si5 breaks, O9–O10 breaks and H25 moves from O11 to O9.", "unstable_mode_per_cm": "476i", "that_mode_mostly_changes": ["O9–O10", "Si5–O10"], "free_energy_at_25_C_kJ_per_mol": {"ωB97M-V": 67.7, "PBE0-D3(BJ)": 50.5, "r²SCAN-D4": 13.2, "LC-ωPBE-D3(BJ)": 87.7, "ωB97M-V in C-PCM": 74.9}, "energy_without_thermal_terms_by_ωB97M-V_kJ_per_mol": 6.3, "centre": "Si2", "centre's_charge": 1.77, "centre's_neighbours": [{"atoms": "Si2–Si5", "group": "Si(Ge)(Ge)(Ge), which leaves", "length_ang": 2.449, "bond_order": 0.63, "charge": -0.06}, {"atoms": "Si2–F1", "group": "F", "length_ang": 1.668, "bond_order": 0.53, "charge": -0.61, "hydrogen_bonds_accepted": 0, "angle_from_the_leaving_atom": 90}, {"atoms": "Si2–F3", "group": "F", "length_ang": 1.647, "bond_order": 0.57, "charge": -0.58, "hydrogen_bonds_accepted": 1, "angle_from_the_leaving_atom": 128}, {"atoms": "Si2–F4", "group": "F", "length_ang": 1.63, "bond_order": 0.61, "charge": -0.59, "hydrogen_bonds_accepted": 0, "angle_from_the_leaving_atom": 126}, {"atoms": "Si2–O9", "group": "OH(O)", "length_ang": 2.877, "bond_order": 0.05, "charge": -0.52, "hydrogen_bonds_accepted": 1, "angle_from_the_leaving_atom": 101}, {"atoms": "Si2–O10", "group": "O(O)", "length_ang": 1.693, "bond_order": 0.66, "charge": -0.59, "hydrogen_bonds_accepted": 0, "angle_from_the_leaving_atom": 70}], "other_changing_bonds": [{"atoms": "Si5–O10", "length_ang": 2.465, "bond_order": 0.19}, {"atoms": "O9–O10", "length_ang": 1.675, "bond_order": 0.72}, {"atoms": "O9–H25", "length_ang": 1.482, "bond_order": 0.21}, {"atoms": "O11–H25", "length_ang": 1.044, "bond_order": 0.62}]}, {"point": "the products' complex", "molecules": "Ge₃Si₂H₁₀O₂F₃⁻ + H₃O⁺ + 2 H₂O", "free_energy_at_25_C_kJ_per_mol": {"ωB97M-V": -492.5, "PBE0-D3(BJ)": -472.0, "r²SCAN-D4": -493.9, "LC-ωPBE-D3(BJ)": -487.9, "ωB97M-V in C-PCM": -476.7}, "energy_without_thermal_terms_by_ωB97M-V_kJ_per_mol": -563.8, "centre": "Si2", "centre's_charge": 1.99, "centre's_neighbours": [{"atoms": "Si2–Si5", "group": "Si(Ge)(Ge)(Ge)(O), which leaves", "length_ang": 3.091, "bond_order": 0, "charge": 0.63}, {"atoms": "Si2–F1", "group": "F", "length_ang": 1.72, "bond_order": 0.47, "charge": -0.62, "hydrogen_bonds_accepted": 1}, {"atoms": "Si2–F3", "group": "F", "length_ang": 1.639, "bond_order": 0.6, "charge": -0.6, "hydrogen_bonds_accepted": 0}, {"atoms": "Si2–F4", "group": "F", "length_ang": 1.708, "bond_order": 0.5, "charge": -0.64, "hydrogen_bonds_accepted": 0}, {"atoms": "Si2–O9", "group": "OH", "length_ang": 1.678, "bond_order": 0.68, "charge": -0.88, "hydrogen_bonds_accepted": 1}, {"atoms": "Si2–O10", "group": "O(Si)", "length_ang": 1.65, "bond_order": 0.69, "charge": -1.0, "hydrogen_bonds_accepted": 0}], "imaginary_modes_counted_as_real_per_cm": ["20i"]}], "barrier": {"at_25_C_kJ_per_mol": {"ωB97M-V": 67.7, "PBE0-D3(BJ)": 50.5, "r²SCAN-D4": 33.2, "LC-ωPBE-D3(BJ)": 87.7, "ωB97M-V in C-PCM": 74.9}, "range_over_the_methods_kJ_per_mol": 54.5, "that_range_as_percent_of_ωB97M-V's_barrier": 80, "by_ωB97M-V_it_runs": "from the separate reactants to saddle 2", "its_parts_by_ωB97M-V_kJ_per_mol": {"energy_in_a_vacuum": -6.6, "the_continuum": 12.9, "zero_point_energy": 1.4, "thermal_enthalpy": -2.8, "minus_T_times_entropy": 62.8}, "the_same_rise_by_the_structures'_B3LYP-D4_kJ_per_mol": 51.9}, "rates": [{"celsius": 25, "barrier_by_ωB97M-V_kJ_per_mol": 67.7, "log10_of_the_rate_per_second_with_1_mol_per_L_of_etchant": {"ωB97M-V": 0.9, "PBE0-D3(BJ)": 3.9, "r²SCAN-D4": 7.0, "LC-ωPBE-D3(BJ)": -2.6, "ωB97M-V in C-PCM": -0.3}, "log10_of_the_dilute_rate_constant_from_the_separate_reactants_by_ωB97M-V_L_per_mol_s": 0.9}, {"celsius": 80, "barrier_by_ωB97M-V_kJ_per_mol": 79.4, "log10_of_the_rate_per_second_with_1_mol_per_L_of_etchant": {"ωB97M-V": 1.1, "PBE0-D3(BJ)": 3.7, "r²SCAN-D4": 6.5, "LC-ωPBE-D3(BJ)": -1.8, "ωB97M-V in C-PCM": 0.1}}], "other_minima": [{"point": "intermediate 2", "what": "an adduct", "molecules": "Ge₃Si₂H₁₁OF₃ + H₂O₂ + 2 H₂O", "free_energy_at_25_C_kJ_per_mol": {"ωB97M-V": 28.0, "PBE0-D3(BJ)": 28.1, "r²SCAN-D4": 22.0, "LC-ωPBE-D3(BJ)": 25.4, "ωB97M-V in C-PCM": 32.9}, "energy_without_thermal_terms_by_ωB97M-V_kJ_per_mol": -32.5, "centre": "Si2", "centre's_charge": 1.69, "centre's_neighbours": [{"atoms": "Si2–Si5", "group": "Si(Ge)(Ge)(Ge), which leaves", "length_ang": 2.339, "bond_order": 0.87, "charge": -0.14}, {"atoms": "Si2–F1", "group": "F", "length_ang": 1.697, "bond_order": 0.51, "charge": -0.64, "hydrogen_bonds_accepted": 0, "angle_from_the_leaving_atom": 94}, {"atoms": "Si2–F3", "group": "F", "length_ang": 1.639, "bond_order": 0.61, "charge": -0.59, "hydrogen_bonds_accepted": 0, "angle_from_the_leaving_atom": 122}, {"atoms": "Si2–F4", "group": "F", "length_ang": 1.735, "bond_order": 0.46, "charge": -0.62, "hydrogen_bonds_accepted": 1, "angle_from_the_leaving_atom": 92}, {"atoms": "Si2–O12", "group": "OH₂", "length_ang": 1.732, "bond_order": 0.57, "charge": -0.72, "hydrogen_bonds_accepted": 0, "angle_from_the_leaving_atom": 123}], "imaginary_modes_counted_as_real_per_cm": ["80i"]}], "net_reaction": {"about": "That bond's reaction with the neutral reagent, between separate molecules in the continuum with no explicit water, each at 1 mol/L but for water, which is pure. The path's own products may differ from these, as by taking up water. Against eight measured equilibria, ωB97M-V's net reactions are 28 kJ/mol (109%) too favourable for the four in which HF replaces a borate's OH, and 6 (47%) off on average for the rest.", "smiles": "F[Si](F)(F)[Si]([GeH3])([GeH3])[GeH3] + OO >> F[Si](F)(F)O[Si]([GeH3])([GeH3])[GeH3] + O", "free_energy_at_25_C_kJ_per_mol": {"ωB97M-V": -499.3, "PBE0-D3(BJ)": -476.2, "r²SCAN-D4": -491.7, "LC-ωPBE-D3(BJ)": -489.6, "CCSD(T)": -513.3, "ωB97M-V in C-PCM": -504.1}, "energy_without_thermal_terms_by_ωB97M-V_kJ_per_mol": -514.4}, "other_saddles_or_held_points": {"about": "These are the structures' own B3LYP-D4 energies, with no thermal terms, above the reactants' complex. None is on the paths above.", "list": [{"between": ["intermediate 2", "an adduct"], "is_a_saddle": true, "energy_kJ_per_mol": 2.0, "changing_bonds_ang": ["O–H 1.14", "O–H 1.28"]}, {"between": ["the reactants' complex", "intermediate 2"], "is_a_saddle": true, "energy_kJ_per_mol": 6.8, "changing_bonds_ang": ["Si–O 2.31"]}]}, "starts_in_the_search": 9442, "series": ["SiF₃ bound to a larger piece of Si or SiGe, in which what changes is the group that leaves", "SiF₃–Si(GeH₃)₃ with each etchant"], "structures_ang": {"the separate cluster": ["F 2.687 0.136 1.768", "Si 1.665 1.084 0.967", "F 1.208 2.179 2.052", "F 2.599 1.904 -0.053", "Si -0.078 -0.048 -0.044", "Ge 0.930 -1.687 -1.472", "Ge -1.331 1.587 -1.268", "Ge -1.358 -1.043 1.720", "H 1.826 -0.998 -2.518", "H -0.186 -2.466 -2.192", "H 1.777 -2.665 -0.636", "H -2.502 0.881 -1.976", "H -0.432 2.263 -2.320", "H -1.886 2.654 -0.306", "H -2.540 -1.808 1.096", "H -0.482 -2.025 2.521", "H -1.898 0.049 2.662"], "the reactants' complex": ["F -0.965 -1.667 -0.268", "Si -1.713 -0.300 0.128", "F -3.006 -0.875 0.920", "F -2.393 0.267 -1.215", "Si -0.619 1.195 1.523", "Ge -0.212 3.249 0.366", "Ge 1.357 0.131 2.366", "Ge -2.135 1.551 3.345", "O 1.665 0.420 -1.434", "O 0.244 0.589 -1.581", "O 1.867 -2.154 -0.523", "O -0.251 -0.846 -3.760", "O 0.909 -3.166 -2.923", "H 1.169 3.245 -0.312", "H -1.305 3.490 -0.692", "H -0.257 4.402 1.390", "H 2.583 0.441 1.491", "H 1.148 -1.395 2.427", "H 1.617 0.651 3.794", "H -2.383 0.235 4.109", "H -1.526 2.580 4.318", "H -3.488 2.089 2.837", "H 1.748 -0.491 -1.049", "H 0.049 0.103 -2.437", "H 2.737 -2.418 -0.183", "H 1.253 -2.276 0.219", "H 0.226 -0.551 -4.551", "H 0.155 -1.719 -3.520", "H 1.255 -2.903 -2.039", "H 0.270 -3.874 -2.745"], "saddle 1": ["F -0.645 -1.949 0.083", "Si -1.433 -0.511 0.180", "F -2.459 -1.094 1.383", "F -2.666 -0.407 -0.892", "Si -0.582 1.193 1.544", "Ge 0.240 3.135 0.414", "Ge 1.198 0.218 2.812", "Ge -2.291 1.852 3.082", "O 0.967 0.318 -1.026", "O -0.418 0.092 -1.315", "O 1.972 -2.200 -0.948", "O -0.546 -0.829 -3.540", "O 1.233 -2.715 -3.542", "H 1.773 3.090 0.247", "H -0.393 3.301 -0.983", "H -0.101 4.400 1.235", "H 2.395 -0.132 1.903", "H 0.728 -1.079 3.506", "H 1.694 1.189 3.906", "H -2.646 0.716 4.066", "H -1.831 3.070 3.914", "H -3.586 2.256 2.343", "H 1.362 -0.597 -0.997", "H -0.487 -0.363 -2.432", "H 2.874 -2.336 -0.615", "H 1.383 -2.622 -0.301", "H -0.285 -0.154 -4.190", "H 0.137 -1.582 -3.600", "H 1.560 -2.654 -2.612", "H 0.852 -3.603 -3.626"], "intermediate 1": ["F -1.444 0.837 -3.182", "Si -0.463 0.965 -1.877", "F 1.083 1.299 -2.372", "F -0.777 2.629 -1.746", "Si -1.173 0.648 0.351", "Ge 0.535 1.430 1.833", "Ge -1.871 -1.574 0.886", "Ge -3.071 2.065 0.708", "O 0.367 -1.312 -3.186", "O -0.116 -0.803 -1.900", "O 3.348 0.385 -0.972", "O 1.921 -1.711 -0.591", "O 1.770 -2.269 1.921", "H 0.116 1.225 3.305", "H 1.882 0.709 1.620", "H 0.771 2.941 1.612", "H -3.111 -1.942 0.041", "H -0.796 -2.646 0.622", "H -2.280 -1.669 2.374", "H -4.121 1.879 -0.410", "H -2.665 3.554 0.736", "H -3.757 1.737 2.053", "H -0.400 -1.833 -3.485", "H 1.043 -1.400 -1.004", "H 3.424 0.881 -0.140", "H 2.696 0.884 -1.501", "H 1.804 -1.909 0.405", "H 2.556 -0.908 -0.690", "H 1.829 -1.452 2.444", "H 0.901 -2.642 2.144"], "saddle 2": ["F 2.454 0.554 -2.203", "Si 0.810 0.336 -2.023", "F 0.899 -1.253 -2.446", "F 0.419 1.131 -3.391", "Si 0.934 1.292 0.228", "Ge 1.687 -0.489 1.636", "Ge -0.990 2.329 1.178", "Ge 2.663 2.954 0.105", "O -1.945 -0.485 -2.142", "O -0.716 0.273 -1.292", "O -2.120 -2.438 -0.554", "O 0.289 -3.360 -0.687", "O -2.458 -1.526 1.846", "H 2.919 -1.185 1.017", "H 0.583 -1.551 1.817", "H 2.085 0.031 3.035", "H -2.098 1.304 1.506", "H -1.594 3.354 0.192", "H -0.646 3.075 2.486", "H 2.698 3.799 1.400", "H 2.419 3.917 -1.078", "H 4.052 2.310 -0.083", "H -2.636 0.184 -1.991", "H -3.392 -1.510 2.112", "H -2.106 -1.625 -1.209", "H -1.179 -2.841 -0.574", "H 0.683 -2.712 -1.303", "H 0.735 -3.198 0.161", "H -2.273 -2.076 0.386", "H -2.175 -0.595 1.873"], "the products' complex": ["F 1.787 0.093 2.243", "Si 0.209 0.771 2.148", "F 0.007 0.407 3.733", "F -1.338 1.497 2.143", "Si -1.383 -0.574 -0.135", "Ge -1.426 1.303 -1.626", "Ge -3.537 -0.930 0.850", "Ge -0.712 -2.500 -1.393", "O 0.918 2.217 1.676", "O -0.220 -0.362 1.027", "O 2.422 -0.033 -1.586", "O 2.440 2.237 -0.551", "O 2.610 -1.630 0.349", "H -2.598 1.162 -2.623", "H -1.594 2.642 -0.878", "H -0.121 1.381 -2.451", "H -4.481 -1.622 -0.158", "H -4.207 0.387 1.295", "H -3.416 -1.843 2.091", "H -1.898 -3.110 -2.170", "H 0.384 -2.137 -2.422", "H -0.132 -3.590 -0.463", "H 2.259 -1.093 1.098", "H 1.924 2.243 0.300", "H 1.575 -0.151 -2.055", "H 2.421 0.933 -1.147", "H 0.279 2.937 1.557", "H 3.345 2.496 -0.315", "H 2.015 -2.394 0.276", "H 2.469 -0.741 -0.814"], "intermediate 2": ["F 1.833 -1.705 -0.813", "Si 1.517 -0.268 0.033", "F 3.022 -0.286 0.681", "F 1.262 1.299 0.734", "Si -0.335 -1.151 1.155", "Ge -0.380 -0.450 3.440", "Ge -0.352 -3.537 1.038", "Ge -2.316 -0.361 0.066", "O -0.636 3.127 1.289", "O -1.178 3.398 -0.013", "O 1.444 -0.578 -3.802", "O 1.410 0.529 -1.501", "O 0.844 2.950 -1.823", "H 0.903 -0.897 4.175", "H -1.586 -1.072 4.179", "H -0.488 1.084 3.557", "H 0.970 -4.132 1.572", "H -1.508 -4.126 1.876", "H -0.533 -4.018 -0.418", "H -2.143 -0.348 -1.468", "H -2.684 1.073 0.513", "H -3.524 -1.262 0.403", "H -1.887 2.731 -0.103", "H 0.050 2.442 1.104", "H 0.776 -1.278 -3.882", "H 2.288 -1.015 -4.005", "H 1.173 1.543 -1.627", "H 1.444 0.032 -2.398", "H 0.534 3.116 -2.727", "H 0.080 3.160 -1.232"]}, "run_times": ["search by a learned potential (OrbMol-v2) plus a model of solvation (30 atoms): 816 s on 32 vCPUs (Intel Xeon).", "convergence of saddles, with the descents to their ends, by B3LYP-D4 in C-PCM water, in PySCF, 4 runs (30 atoms): 887 to 1,684 s each on 16 vCPUs (AMD EPYC, Intel Xeon).", "relaxation of the lowest candidates by B3LYP-D4 in C-PCM water, in PySCF, 8 runs (30 atoms): 99 to 1,086 s each on 16 vCPUs (AMD EPYC).", "vibrations by B3LYP-D4 in C-PCM water, in PySCF, 6 runs (30 atoms): 1,261 to 2,047 s each on 32 vCPUs (AMD EPYC, Intel Xeon).", "def2-TZVPD single points in PySCF, in four functionals in SMD water, and in ωB97M-V also in C-PCM and a vacuum, 7 runs (30 atoms): 1,017 to 1,717 s each on 8 vCPUs (AMD EPYC, Intel Xeon).", "search by a learned potential (OrbMol-v2) plus a model of solvation, 3 runs (13 to 18 atoms): 53 to 145 s each on 16 vCPUs (AMD EPYC).", "relaxation of the lowest candidates by B3LYP-D4 in C-PCM water, in PySCF, 2 runs (17 to 18 atoms): 236 to 802 s each on 8 vCPUs (AMD EPYC, Intel Xeon).", "vibrations by B3LYP-D4 in C-PCM water, in PySCF, 2 runs (17 to 18 atoms): 443 to 589 s each on 16 vCPUs (AMD EPYC).", "relaxation of the lowest candidates by B3LYP-D4 in C-PCM water, in PySCF, 3 runs (3 to 13 atoms): 17 to 130 s each on 4 vCPUs (AMD EPYC).", "vibrations by B3LYP-D4 in C-PCM water, in PySCF, 3 runs (3 to 13 atoms): 7 to 184 s each on 4 vCPUs (AMD EPYC, Intel Xeon).", "search by a learned potential (OrbMol-v2) plus a model of solvation, 2 runs (3 to 4 atoms): 10 to 60 s each on 4 vCPUs (AMD EPYC).", "def2-TZVPD single points in PySCF, in four functionals in SMD water, and in ωB97M-V also in C-PCM and a vacuum, 5 runs (3 to 18 atoms): 18 to 489 s each on 4 vCPUs (AMD EPYC, Intel Xeon)."]}